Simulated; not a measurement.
{"formula": "Mg2Si", "space_group": "Fm-3m", "property": "the band gap in LAK, TASK, mTASK or HLE17, semilocal stand-ins for a hybrid", "method": {"name": "a meta-GGA made for gaps, starting from the crystal as relaxed in r²SCAN", "program": "VASP 6.6.1", "settings": {"functional": "TASK"}, "run_in": "TASK", "in_general": "Each meta-GGA is self-consistent on the ground state's structure and magnetic order, without spin–orbit coupling. In our tests against measured gaps, mean errors for s–p semiconductors and wide-gap insulators were: TASK +0.1 and −0.5 eV, mTASK +0.4 and +0.5, LAK −0.2 and −2.4, HLE17 −0.3 and −1.7, and r²SCAN −0.6 and −2.5. All were low for oxides with empty d shells, and TASK averaged −0.7 in oxides and fluorides. VASP gives the levels, and our own scripts find the band edges. Any check in GPAW calls Libxc through a wrapper of our own for LAK and HLE17, and makes some of its PAW files afresh."}, "structure": {"cell": {"a": 6.338}, "sites": [["Mg", "8c", 0.25, 0.25, 0.25], ["Si", "4a", 0, 0, 0]], "relaxed_in": "r²SCAN", "starting_structure": "a measured one from the Crystallography Open Database"}, "values": {"band_gap_in_TASK_in_eV": 0.78, "excess_of_the_least_direct_gap_over_the_band_gap_in_TASK_in_eV": 2.1}, "notes_on_the_results": {"notes": ["Band gap in TASK, by VASP, on the structure that r²SCAN gave: 0.78 eV, indirect, from Γ to X. The least direct gap is 2.89 eV, at X.", "Band gap in r²SCAN itself, by our DFT code in the ground state: 0.44 eV, indirect, from Γ to X."]}, "run_times": {"this_calculation": ["VASP, TASK ground state and band-edge search (3 atoms, 7×7×7 k-mesh): 52 s on 16 vCPUs (AMD EPYC)."]}}